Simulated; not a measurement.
{"formula": "SrAgGaF6", "space_group": "P-31c", "property": "dielectric response", "method": {"name": "r²SCAN perturbation theory, at 0 K", "program": "dft"}, "notes": ["The indices and the reflectance, at normal incidence, hold well below the gap and above the vibrations, and the polarisability is by Clausius and Mossotti's relation. A single permittivity is a mean over directions, and the single index and the reflectance follow from the mean electronic permittivity. The principal indices are listed lowest first, and the birefringence is their spread.", "Tensors have x along a and y in the plane of a and b, and a Born tensor is that of the atom at its site's listed position, with a row for each direction of the field.", "The listed frequencies are harmonic, at Γ and transverse, with each degenerate set given once, and a negative one is imaginary. Stability away from Γ wasn't calculated.", "The remaining notes are on the crystal's structure and ground state.", "r²SCAN puts Cu's and Ag's filled d levels too high, so such a compound's gap is typically 1 to 2 eV too narrow, and can close."], "values": {"static_permittivity": null, "electronic_permittivity": 2.34, "ionic_permittivity": null, "refractive_index": 1.53, "principal_refractive_indices": [1.503, 1.543, 1.543], "birefringence": 0.04, "reflectance_below_the_gap": 0.044, "electronic_polarisability_Å3_per_formula_unit": 9.65, "static_permittivity_tensor": null, "electronic_permittivity_tensor": [[2.38, 0, 0], [0, 2.38, 0], [0, 0, 2.26]], "born_charges_e": [{"site": "Ag", "mean": 1.35, "tensor": [[1.47, -0.02, 0], [0.02, 1.47, 0], [0, 0, 1.09]]}, {"site": "Sr", "mean": 2.47, "tensor": [[2.6, 0, 0], [0, 2.6, 0], [0, 0, 2.2]]}, {"site": "Ga", "mean": 3.03, "tensor": [[3.12, 0, 0], [0, 3.12, 0], [0, 0, 2.84]]}, {"site": "F", "mean": -1.14, "tensor": [[-1.14, -0.13, 0.06], [-0.15, -1.26, -0.31], [0.04, -0.34, -1.02]]}], "infrared_active_frequencies_cm-1": [-50, 52, 63, 102, 111, 175, 178, 213, 281, 281, 313, 371, 442, 480], "permittivity_that_each_adds": null, "other_optical_frequencies_cm-1": [-45, 51, 63, 114, 148, 192, 212, 217, 218, 270, 284, 310, 314, 320, 329, 363, 474, 504, 524, 527], "highest_polar_longitudinal_frequency_cm-1": 540}, "structure": {"cell": {"a": 5.975, "c": 8.471}, "sites": [["Ag", "2b", 0, 0, 0], ["Sr", "2c", "1/3", "2/3", 0.25], ["Ga", "2d", "2/3", "1/3", 0.25], ["F", "12i", 0.0683, 0.4009, 0.6272]], "relaxed_in": "r²SCAN", "starting_structure": "a calculated one from the Alexandria database"}, "ground_state": {"method": "r²SCAN", "program": "dft", "energy_above_hull_meV_per_atom": 68, "magnetic_order": "none"}, "notes_on_the_results": {"notes": ["The static permittivity is too unsure to count as a result. A vibration at Γ is imaginary, at 50i cm⁻¹, so in r²SCAN the crystal would distort, unless zero-point motion or heat holds it. The ions' response holds only at a minimum. Moving the atoms along the vibration at 50i cm⁻¹ would lower the space group to P31c. From the electrons and the real vibrations alone, the static permittivity would be 6.68 in the plane of a and b and 3.95 along c, with a mean of 5.77. That leaves out a polar vibration that came out imaginary or at zero, so a real crystal's value may be far higher for a field along that vibration's dipole.", "The lowest optical vibration's kinetic energy is 52% F, 24% Sr, 13% Ag and 11% Ga, and the highest one's 100% F.", "The structure's symmetry forbids piezoelectricity."], "on_the_method": {"known_error": "In our tests against measurements, in r²SCAN, electronic permittivities under 5, in transition metals' compounds, were typically 10% off (4 crystals)."}}, "run_times": {"this_property": ["r²SCAN DFPT Γ-point phonons, permittivity and Born charges with their ground state (18 atoms, 48 k-points, further k-points of its own for the field's response): 69 s on 16 vCPUs (Intel Xeon)."]}}